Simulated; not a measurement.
{"formula": "CaZn(CO3)2", "space_group": "R-3", "property": "point defect", "of": {"defect": "Ca vacancy"}, "method": {"name": "HSE06 supercell at one k-point, with the atoms held where r²SCAN left them after a search in PBEsol, and corrected for its size", "program": "VASP 6.6.1, with our DFT code for the band gap and the permittivities, and pydefect 0.10.1 for the correction", "known_error": "This sort of defect wasn't checked systematically, but donors' levels deeper than 0.1 eV were 0.3 eV from measured ones on average, and anion vacancies' 0.5 eV; it binds localised holes less deeply than our study in r²SCAN, by up to 2 eV in the widest gaps."}, "notes": ["Charges from +2 to −2 were calculated, in a supercell of 80 atoms whose images lie 9.6 Å apart. There, at one mean-value k-point, away from Γ, VASP relaxed 33 defect structures with PBEsol, and then, with r²SCAN, the best at each charge that the defect held. A relaxation stops, often at its first step in the second functional, once it is predicted to gain under 4 meV more in the first or 8 meV in the second, and that gain is counted. One that runs out of steps may have up to 50 meV left. The size correction (after Kumagai and Oba) uses a static permittivity of 8.0 to 9.9 by axis.", "Each charge's spin was chosen at a k-point that splits degenerate levels, and in PBEsol unless another came close there, so a higher one may be the true one. Only the nearest neighbours are listed, so longer bonds may be left out.", "The remaining notes are on the crystal's structure and ground state.", "The gap in r²SCAN is typically 20 to 30% too narrow, by our tests."], "caution": "Some of these results are doubtful; see the notes after them.", "values": {"host_band_gap_eV": 6.18, "stable_charges": null, "transition_levels": [{"charges": "+2/0", "above_valence_band_eV": null, "below_conduction_band_eV": null}, {"charges": "0/-1", "above_valence_band_eV": 1.01, "below_conduction_band_eV": 5.17}, {"charges": "-1/-2", "above_valence_band_eV": 1.11, "below_conduction_band_eV": 5.07}]}, "structure": {"cell": {"a": 4.812, "c": 16.017}, "sites": [["Ca", "3a", 0, 0, 0], ["Zn", "3b", 0, 0, 0.5], ["C", "6c", 0, 0, 0.2423], ["O", "18f", 0.0275, 0.2799, 0.2436]], "relaxed_in": "r²SCAN", "starting_structure": "a calculated one from the Materials Project"}, "ground_state": {"method": "r²SCAN", "program": "our DFT code", "energy_above_hull_meV_per_atom": 1, "magnetic_order": "none"}, "notes_on_the_results": {"notes": ["VASP then ran HSE06 on four of the defect's structures and on the perfect cell, with the atoms held. Those are the states that were stable in r²SCAN or might become so, and the hybrid hasn't tested any other charge. The valence-band top is the perfect cell's highest level, moved by r²SCAN's step from its k-point to the true top, and the gap of 6.2 eV is HSE06's by our DFT code.", "As the Fermi level rises through the gap, the defect's charge seems to go from +2 to 0, then −1, then −2. (+2/0) isn't settled: at a charge of +1, a further electron may well be held like the one before it, but this method can't show by how much. Whatever that state's energy, the charges +2 and 0 cross 0.96 eV above the valence-band top and 5.22 eV below the conduction-band bottom. The charge of 0 may not be stable at all, since the state at a charge of +1 may lie lower. (0/−1) lies 1.01 eV above the valence-band top and 5.17 eV below the conduction-band bottom. (−1/−2) lies 1.11 eV above the valence-band top and 5.07 eV below the conduction-band bottom.", "Counting from the valence-band top, the study from r²SCAN's energies, in the same gap, has (+2/−1) unsettled at 0.67 eV; (−1/−2) at 2.04 eV. That study's energy at a charge of −1 isn't plain r²SCAN's, whose self-interaction tends to spread a carrier. The trapped hole's energy is taken from its orbital, as calculated in the same structure without that carrier.", "At a charge of −2, its 6 nearest O (at first 2.36 Å away) move about 0.1 Å outwards. At a charge of −1, with one unpaired electron and 83% of the atoms' spin on two O, its 6 nearest O (at first 2.36 Å away) move about 0.1 Å outwards. At a charge of 0, one O atom nearby moves 2.1 Å towards the site, and then has 1 C at 1.25 Å, while one other O atom moves 1.9 Å, and two O have formed a bond of 1.49 Å. At a charge of +2, with two unpaired electrons and 99% of the atoms' spin on two O, one O atom nearby moves 1.8 Å, into the empty site, and then has 1 O at 1.21 Å, while one other O atom moves 1.1 Å towards the site.", "At a charge of 0, HSE06 leaves a force of 1.3 eV/Å, net of any in the perfect cell, on an atom, so that state might gain up to some tenths of an eV by relaxing. With self-interaction taken out, the study in r²SCAN traps a hole 2.04 eV from the valence-band top, at a charge of −1. Methods can differ by half an eV or more on such a carrier, even on one structure.", "At a charge of +2 at least one starting structure didn't settle, or rearranged the whole cell, and is left out. At a charge of 0 or above, the vacancy's holes can bond the anions around it in many ways. So further starting structures brought those anions together, or moved one towards the empty site. The most promising new structures, if any, were also relaxed in r²SCAN, and count where it finds them clearly lower. A still lower one isn't ruled out.", "The charge −1 is stable by only 0.05 eV, which is within this method's error, so it may not be stable at all. HSE06 often makes so wide a gap too narrow, by a few tenths of an eV or, in the widest, by over 2 eV, so levels may lie further from one edge or both than is given, and one just inside the true gap may be missed."]}, "run_times": {"this_property": ["Our DFT code, r²SCAN single point (10 atoms, 98 k-points): 5 s on 4 vCPUs (AMD EPYC).", "Our DFT code, HSE06 single point with band energies (10 atoms, 4×4×4 k-mesh, bands at 2 k-points): 18 s on 16 vCPUs (AMD EPYC).", "Our DFT code, r²SCAN single point with band energies (10 atoms, 196 k-points, bands at 4 k-points): 7 s on 4 vCPUs (AMD EPYC).", "Our DFT code, r²SCAN DFPT Γ-point phonons, permittivity and Born charges with their ground state (10 atoms, 98 k-points, further k-points of its own for the field's response): 14 s on 16 vCPUs (AMD EPYC).", "pydefect, finite-size charge corrections, 36 runs: 2 to 3 s each on 4 vCPUs, summing to 90 s.", "Its runs, timed or not, include those on the perfect crystal, and the semilocal search for the defect's structures."]}}